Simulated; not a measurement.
{"formula": "CaBiO3", "space_group": "R3", "property": "infrared spectrum", "method": {"name": "r²SCAN, from the harmonic vibrations at Γ and the Born charges", "program": "dft", "known_error": "In our tests of r²SCAN on 200 measured infrared and Raman lines of 41 crystals, half of the frequencies were within 1.6% and nine in ten within 7%, soft ones worst, but no intensity was compared with a measurement."}, "notes": ["By symmetry, the optical modes are 9A + 9E, seen in both Raman and infrared spectra.", "Only a few kinds of bond are examined in naming a mode's motion, so it may also stretch others.", "The lines are at their harmonic, transverse frequencies. Stability away from Γ wasn't calculated. Intensities are areas, averaged over directions and for a mole of the formula as it's written. A relative one has the largest as 100. Brackets give the direction of the field that is absorbed. Only the main shares of the kinetic energy are given.", "r²SCAN can greatly overstate the polar distortion of a salt of Pb or Bi, and the frequencies and the static permittivity may then be well off.", "The values leave out spin–orbit coupling.", "The remaining notes are on the crystal's structure and ground state.", "The gap in r²SCAN is typically 20 to 30% too narrow, by our tests."], "caution": "Some of these results are doubtful; see the notes after them.", "values": {"infrared_active_lines": 18, "strongest_line_cm-1": 236, "its_intensity_km_per_mol": 674, "total_intensity_km_per_mol": 3954, "highest_polar_longitudinal_frequency_cm-1": 604, "lines": [{"frequency_cm-1": 96, "symmetry": "E (⊥ c)", "relative_intensity": 18, "raman_active": true, "kinetic_energy": "Bi 92%"}, {"frequency_cm-1": 142, "symmetry": "A (∥ c)", "relative_intensity": 6, "raman_active": true, "kinetic_energy": "Ca 46%, Bi 43%"}, {"frequency_cm-1": 176, "symmetry": "A (∥ c)", "relative_intensity": 6, "raman_active": true, "kinetic_energy": "Bi 57%, Ca 40%"}, {"frequency_cm-1": 214, "symmetry": "E (⊥ c)", "relative_intensity": 11, "raman_active": true, "kinetic_energy": "O 56%, Ca 40%"}, {"frequency_cm-1": 228, "symmetry": "E (⊥ c)", "relative_intensity": 22, "raman_active": true, "kinetic_energy": "Ca 51%, O 42%"}, {"frequency_cm-1": 236, "symmetry": "A (∥ c)", "relative_intensity": 100, "raman_active": true, "kinetic_energy": "O 81%, Ca 16%", "motion": "stretches Bi–O"}, {"frequency_cm-1": 251, "symmetry": "E (⊥ c)", "relative_intensity": 24, "raman_active": true, "kinetic_energy": "Ca 74%"}, {"frequency_cm-1": 256, "symmetry": "A (∥ c)", "relative_intensity": 0, "raman_active": true, "kinetic_energy": "Ca 60%, O 30%"}, {"frequency_cm-1": 270, "symmetry": "A (∥ c)", "relative_intensity": 14, "raman_active": true, "kinetic_energy": "O 72%, Ca 16%"}, {"frequency_cm-1": 277, "symmetry": "E (⊥ c)", "relative_intensity": 81, "raman_active": true, "kinetic_energy": "O 87%", "motion": "stretches Bi–O"}, {"frequency_cm-1": 295, "symmetry": "A (∥ c)", "relative_intensity": 23, "raman_active": true, "kinetic_energy": "O 92%"}, {"frequency_cm-1": 307, "symmetry": "E (⊥ c)", "relative_intensity": 91, "raman_active": true, "kinetic_energy": "O 90%", "motion": "stretches Bi–O"}, {"frequency_cm-1": 394, "symmetry": "E (⊥ c)", "relative_intensity": 58, "raman_active": true, "kinetic_energy": "O 94%"}, {"frequency_cm-1": 436, "symmetry": "A (∥ c)", "relative_intensity": 39, "raman_active": true, "kinetic_energy": "O 98%", "motion": "stretches Bi–O"}, {"frequency_cm-1": 458, "symmetry": "E (⊥ c)", "relative_intensity": 4, "raman_active": true, "kinetic_energy": "O 98%", "motion": "stretches Bi–O"}, {"frequency_cm-1": 516, "symmetry": "E (⊥ c)", "relative_intensity": 73, "raman_active": true, "kinetic_energy": "O 95%", "motion": "stretches Bi–O"}, {"frequency_cm-1": 525, "symmetry": "A (∥ c)", "relative_intensity": 13, "raman_active": true, "kinetic_energy": "O 97%", "motion": "stretches Bi–O"}, {"frequency_cm-1": 591, "symmetry": "A (∥ c)", "relative_intensity": 3, "raman_active": true, "kinetic_energy": "O 100%", "motion": "stretches Bi–O"}]}, "structure": {"cell": {"a": 5.881, "c": 14.836}, "sites": [["Ca", "3a", 0, 0, 0], ["Ca", "3a", 0, 0, 0.2218], ["Bi", "3a", 0, 0, 0.5028], ["Bi", "3a", 0, 0, 0.7159], ["O", "9b", 0.0677, 0.3403, 0.7813], ["O", "9b", 0.0711, 0.6801, 0.2821]], "relaxed_in": "r²SCAN", "starting_structure": "a calculated one from the Open Quantum Materials Database"}, "ground_state": {"method": "r²SCAN", "program": "dft", "energy_above_hull_meV_per_atom": 0, "magnetic_order": "none"}, "notes_on_the_results": {"notes": ["The second strongest line, at 307 cm⁻¹, is 91% as strong as the strongest, so a small error could make them change places.", "The Born charges, as means over directions and each element's atoms, are 2.56 for Ca, 4.37 for Bi and −2.31 for O. A line's dipole needn't follow from the mean Born charges, since their principal values run from −3.39 to −1.50 for O."]}, "run_times": {"this_property": ["r²SCAN DFPT Γ-point phonons, permittivity and Born charges with their ground state (10 atoms, 100 k-points, further k-points of its own for the field's response): 48 s on 16 vCPUs (AMD EPYC)."]}}